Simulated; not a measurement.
{"material": "amorphous BeO on InAs", "family": "amorphous insulators on silicon, germanium and other cubic channels", "design": {"channel": "InAs", "host": "Be", "guest": null, "share": 0.1, "nitrogen": 0}, "what": "one periodic stack of amorphous BeO and InAs(001), with two interfaces", "formula": "Be113In48As40O125", "method": "A stack is periodic, with two abrupt interfaces on InAs(001), and has no native oxide, interlayer, hydrogen or fixed charge. Both of the channel's faces end in In. The insulator has just enough extra anions to take the electrons of the faces' cut bonds. The insulator was melted and quenched between the faces by the learned potential PET-MAD, with every mass set to 25 u, under restraints that keep the channel whole, its back bonds free of anions, the anions apart and the film unpolarised. Then r²SCAN relaxed it for up to about eight steps at one k-point, with the channel's inner planes held, and lined up the two sides by the potentials at their atoms. The insulator's edges are medians over 6 cells of the glass alone, which PET-MAD quenched and r²SCAN relaxed. They are from PBE0 with 1/ε∞ of exact exchange, in one snapshot of PET-MAD's zero-point and 300 K vibrations. The channel's edges are HSE06's at r²SCAN's lattice, with the valence edge raised as spin–orbit coupling raises r²SCAN's. The code is our DFT code, but for the channel's lattice and spin–orbit shift and the glass's ε∞, which are VASP's.", "check_against_measurements": {"summary": "This method failed its check, against internal photoemission from one group on 12 channels and photoemission from seven groups on silicon. Between channels, a change in the insulator's conduction edge over the channel's valence edge was 0.68 eV off (root mean square), where 0.5 was allowed and predicting no change gives 0.70. A change of insulator was 0.69 eV off for electrons, against 0.64, and 0.87 for holes, against 0.92. Without silica, both were about twice as far off as predicting no change. Against internal photoemission, the conduction edges of insulators other than silica lay 0.5 eV too low on silicon, on average, and 0.5 eV too high on germanium. Barriers for holes were 0.7 eV too high on average, and Al₂O₃'s and HfO₂'s on silicon 0.9 to 2.3 eV too high. Nine of the alloy channels weren't compared, SiGe among them. The channel's gap, which the barrier for electrons subtracts, is unchecked, as are the density, the permittivity and the bonds.", "properties": {}}, "caveats": ["The potential feels no long-range field, and it sets where the ions near the interface end up, and so the interface's dipole. Melting eight pairs again in r²SCAN moved their mean barriers by up to 0.7 eV, and the standard errors leave that out.", "A stack has a gap if r²SCAN gives it over 0.3 eV at its one k-point. The others are averaged in, and the mean is unsound if they are the majority.", "By our own rule, a cell is partly crystallised if its cations' strongest Bragg peak is over half a perfect crystal's. Glassy ones have 0.15 to 0.4 of it, and some lie between.", "The hybrid's gaps of these glasses can miss those of real films by about 2 eV either way. Silica's is 9.9 eV against a measured 8.9 (Afanas'ev and Stesmans, 2000)."], "this_stack": {"electron_barrier_ev": 5.262, "hole_barrier_ev": 2.836, "r2scan_gap_at_one_k_point_ev": 1.374}, "mean_of_all_stacks": {"electron_barrier_ev": 4.703, "hole_barrier_ev": 3.396, "percent_with_a_gap": 100.0}, "partly_crystallised": false, "strongest_bragg_peak_of_the_cations": 0.115, "mean_atom_of_the_channel_faces": {"bonds_to_insulator_anions": 2.188, "bonds_to_insulator_cations": 0.188, "bonds_along_the_face": 0.0, "share_with_under_four_bonds": 0.0}, "largest_force_left_ev_angstrom": 0.052, "quench_ps": 14.7, "structure_from_learned_potential": {"lattice_angstrom": [[12.219, 0.0, 0.0], [0.0, 12.219, 0.0], [0.0, 0.0, 32.121]], "sites_fractional": [["In", 0.0127, 0.0139, 0.4683], ["In", 0.2419, 0.2368, 0.4773], ["In", 0.987, 0.501, 0.4686], ["In", 0.3015, 0.8033, 0.4725], ["In", 0.5, 0.038, 0.4769], ["In", 0.7384, 0.2347, 0.4746], ["In", 0.5172, 0.5037, 0.4653], ["In", 0.7844, 0.8147, 0.4788], ["As", 0.131, 0.3798, 0.4297], ["As", 0.3725, 0.1391, 0.4245], ["As", 0.1374, 0.8803, 0.4263], ["As", 0.3816, 0.6371, 0.4281], ["As", 0.6429, 0.3786, 0.422], ["As", 0.8749, 0.1322, 0.4258], ["As", 0.6251, 0.8955, 0.4325], ["As", 0.871, 0.6487, 0.4301], ["In", 0.0057, 0.2581, 0.3802], ["In", 0.2549, 0.007, 0.3783], ["In", 0.0062, 0.754, 0.3801], ["In", 0.2535, 0.5055, 0.3807], ["In", 0.5061, 0.2584, 0.3788], ["In", 0.7508, 0.0034, 0.3796], ["In", 0.5104, 0.759, 0.3808], ["In", 0.7605, 0.5134, 0.3785], ["As", 0.125, 0.125, 0.3328], ["As", 0.375, 0.375, 0.3328], ["As", 0.125, 0.625, 0.3328], ["As", 0.375, 0.875, 0.3328], ["As", 0.625, 0.125, 0.3328], ["As", 0.875, 0.375, 0.3328], ["As", 0.625, 0.625, 0.3328], ["As", 0.875, 0.875, 0.3328], ["In", 0.0, 0.0, 0.2853], ["In", 0.25, 0.25, 0.2853], ["In", 0.0, 0.5, 0.2853], ["In", 0.25, 0.75, 0.2853], ["In", 0.5, 0.0, 0.2853], ["In", 0.75, 0.25, 0.2853], ["In", 0.5, 0.5, 0.2853], ["In", 0.75, 0.75, 0.2853], ["As", 0.125, 0.375, 0.2378], ["As", 0.375, 0.125, 0.2378], ["As", 0.125, 0.875, 0.2378], ["As", 0.375, 0.625, 0.2378], ["As", 0.625, 0.375, 0.2378], ["As", 0.875, 0.125, 0.2378], ["As", 0.625, 0.875, 0.2378], ["As", 0.875, 0.625, 0.2378], ["In", 0.0, 0.25, 0.1902], ["In", 0.25, 0.0, 0.1902], ["In", 0.0, 0.75, 0.1902], ["In", 0.25, 0.5, 0.1902], ["In", 0.5, 0.25, 0.1902], ["In", 0.75, 0.0, 0.1902], ["In", 0.5, 0.75, 0.1902], ["In", 0.75, 0.5, 0.1902], ["As", 0.125, 0.125, 0.1426], ["As", 0.375, 0.375, 0.1426], ["As", 0.125, 0.625, 0.1426], ["As", 0.375, 0.875, 0.1426], ["As", 0.625, 0.125, 0.1426], ["As", 0.875, 0.375, 0.1426], ["As", 0.625, 0.625, 0.1426], ["As", 0.875, 0.875, 0.1426], ["In", 0.9896, 0.0142, 0.0946], ["In", 0.2489, 0.2478, 0.0953], ["In", 0.0009, 0.4955, 0.0949], ["In", 0.249, 0.752, 0.0969], ["In", 0.509, 0.9929, 0.0951], ["In", 0.752, 0.2487, 0.0944], ["In", 0.5019, 0.4976, 0.0964], ["In", 0.7534, 0.7466, 0.0944], ["As", 0.1289, 0.3751, 0.0444], ["As", 0.3773, 0.1194, 0.0509], ["As", 0.1272, 0.887, 0.0519], ["As", 0.3719, 0.6214, 0.0519], ["As", 0.6204, 0.3721, 0.0471], ["As", 0.8845, 0.1483, 0.0432], ["As", 0.627, 0.865, 0.0435], ["As", 0.877, 0.618, 0.0466], ["In", 0.0243, 0.2904, 0.98], ["In", 0.2717, 0.9797, 0.0032], ["In", 0.0296, 0.7373, 0.0103], ["In", 0.247, 0.5123, 0.9989], ["In", 0.473, 0.2592, 0.0018], ["In", 0.7605, 0.0044, 0.0059], ["In", 0.4778, 0.7443, 0.9994], ["In", 0.7251, 0.514, 0.9997], ["O", 0.5278, 0.999, 0.8217], ["Be", 0.234, 0.7261, 0.68], ["O", 0.2992, 0.2807, 0.5343], ["O", 0.3917, 0.4645, 0.5721], ["O", 0.3919, 0.6334, 0.7885], ["Be", 0.3262, 0.3386, 0.6502], ["Be", 0.5193, 0.9318, 0.7098], ["Be", 0.6734, 0.6249, 0.5308], ["Be", 0.5278, 0.2151, 0.9005], ["Be", 0.0112, 0.8559, 0.5825], ["Be", 0.0334, 0.4503, 0.8213], ["O", 0.4023, 0.1704, 0.7941], ["O", 0.2448, 0.9218, 0.5703], ["Be", 0.812, 0.3744, 0.7896], ["O", 0.5592, 0.0746, 0.8923], ["Be", 0.7733, 0.6863, 0.9344], ["O", 0.7948, 0.5086, 0.628], ["O", 0.658, 0.0938, 0.9663], ["Be", 0.0251, 0.167, 0.6951], ["O", 0.1379, 0.4742, 0.7098], ["Be", 0.088, 0.5796, 0.7307], ["Be", 0.1208, 0.6466, 0.6093], ["O", 0.2165, 0.7358, 0.5213], ["Be", 0.8905, 0.278, 0.7168], ["O", 0.1102, 0.7985, 0.7872], ["Be", 0.8284, 0.0772, 0.6764], ["O", 0.7062, 0.9275, 0.8482], ["O", 0.9636, 0.2095, 0.5438], ["O", 0.7175, 0.7083, 0.6133], ["O", 0.8847, 0.3858, 0.499], ["O", 0.8995, 0.7977, 0.5796], ["O", 0.8729, 0.2402, 0.6145], ["Be", 0.6372, 0.6965, 0.853], ["O", 0.318, 0.2996, 0.698], ["O", 0.7906, 0.4035, 0.9538], ["O", 0.7713, 0.8334, 0.7698], ["Be", 0.3138, 0.3763, 0.9319], ["Be", 0.2169, 0.8765, 0.6205], ["Be", 0.7673, 0.6281, 0.6467], ["Be", 0.8641, 0.9171, 0.7572], ["Be", 0.91, 0.5644, 0.8028], ["Be", 0.1027, 0.0955, 0.7647], ["Be", 0.6763, 0.3796, 0.9344], ["O", 0.416, 0.4616, 0.9025], ["O", 0.4563, 0.1571, 0.9474], ["O", 0.4397, 0.8287, 0.704], ["Be", 0.2918, 0.1912, 0.5723], ["O", 0.8379, 0.6305, 0.7733], ["Be", 0.9729, 0.663, 0.9256], ["Be", 0.2909, 0.5125, 0.5996], ["Be", 0.7442, 0.4093, 0.6595], ["Be", 0.7575, 0.2253, 0.6339], ["O", 0.3121, 0.4791, 0.8347], ["Be", 0.1674, 0.6244, 0.5356], ["Be", 0.1941, 0.8125, 0.5571], ["O", 0.4667, 0.9877, 0.66], ["O", 0.2004, 0.6698, 0.8426], ["Be", 0.5407, 0.3947, 0.6881], ["Be", 0.4939, 0.1406, 0.5754], ["Be", 0.8624, 0.6392, 0.7263], ["Be", 0.7893, 0.7288, 0.7951], ["O", 0.9787, 0.7743, 0.9493], ["Be", 0.3919, 0.4856, 0.7955], ["O", 0.12, 0.1248, 0.4965], ["O", 0.6492, 0.4644, 0.6896], ["O", 0.5076, 0.3641, 0.7319], ["Be", 0.3294, 0.1397, 0.9294], ["O", 0.4565, 0.6152, 0.9515], ["O", 0.9879, 0.605, 0.6027], ["O", 0.6811, 0.6592, 0.967], ["Be", 0.9439, 0.7209, 0.6151], ["O", 0.3427, 0.0772, 0.8785], ["Be", 0.9268, 0.8681, 0.6866], ["Be", 0.8875, 0.8586, 0.9405], ["O", 0.5758, 0.7428, 0.7574], ["O", 0.2371, 0.8896, 0.8476], ["O", 0.2527, 0.2723, 0.8361], ["Be", 0.3399, 0.9824, 0.5471], ["Be", 0.0847, 0.2777, 0.767], ["O", 0.5284, 0.63, 0.6933], ["O", 0.957, 0.4261, 0.5715], ["O", 0.4553, 0.2704, 0.8657], ["O", 0.0002, 0.4186, 0.9379], ["Be", 0.0037, 0.5378, 0.561], ["O", 0.846, 0.0291, 0.7776], ["O", 0.0231, 0.5993, 0.8201], ["O", 0.8662, 0.5966, 0.9272], ["Be", 0.1558, 0.8962, 0.8107], ["O", 0.2012, 0.5852, 0.5787], ["Be", 0.6687, 0.8241, 0.7445], ["O", 0.1098, 0.4529, 0.8637], ["Be", 0.1349, 0.0162, 0.5915], ["O", 0.2371, 0.0671, 0.9508], ["Be", 0.8138, 0.0181, 0.8238], ["Be", 0.933, 0.4798, 0.618], ["Be", 0.2107, 0.5309, 0.673], ["O", 0.3234, 0.4593, 0.7543], ["Be", 0.075, 0.8256, 0.7427], ["O", 0.2646, 0.4537, 0.6414], ["Be", 0.8826, 0.1624, 0.5778], ["O", 0.9911, 0.4059, 0.6502], ["Be", 0.0775, 0.1549, 0.5407], ["O", 0.4994, 0.8031, 0.6199], ["Be", 0.4158, 0.606, 0.6752], ["Be", 0.6346, 0.0455, 0.8537], ["O", 0.113, 0.0109, 0.8019], ["Be", 0.4718, 0.4703, 0.9481], ["O", 0.8285, 0.1555, 0.9187], ["O", 0.7344, 0.1246, 0.8411], ["O", 0.2875, 0.0868, 0.6938], ["Be", 0.7185, 0.9267, 0.6714], ["Be", 0.9172, 0.0859, 0.9418], ["Be", 0.4793, 0.7585, 0.8766], ["O", 0.4096, 0.6037, 0.6267], ["Be", 0.0453, 0.0566, 0.8414], ["O", 0.5991, 0.2469, 0.7974], ["Be", 0.5795, 0.3696, 0.7778], ["O", 0.0224, 0.9738, 0.568], ["O", 0.8161, 0.2476, 0.7797], ["O", 0.4943, 0.3877, 0.5135], ["Be", 0.554, 0.0779, 0.9412], ["Be", 0.4208, 0.8629, 0.6581], ["O", 0.5856, 0.4772, 0.59], ["O", 0.68, 0.3212, 0.6322], ["O", 0.2157, 0.4571, 0.9389], ["Be", 0.1716, 0.2041, 0.6216], ["O", 0.5565, 0.5918, 0.5191], ["Be", 0.3498, 0.8449, 0.9279], ["Be", 0.836, 0.1247, 0.8733], ["Be", 0.2829, 0.2104, 0.7967], ["O", 0.8942, 0.1587, 0.7016], ["Be", 0.494, 0.7119, 0.7916], ["O", 0.1425, 0.7873, 0.7047], ["O", 0.3839, 0.9298, 0.5049], ["O", 0.0582, 0.5752, 0.5201], ["O", 0.474, 0.0293, 0.7365], ["O", 0.5114, 0.2691, 0.5733], ["O", 0.1599, 0.1391, 0.5773], ["O", 0.0705, 0.2072, 0.6495], ["Be", 0.5772, 0.2852, 0.5287], ["Be", 0.1051, 0.47, 0.9146], ["O", 0.0201, 0.3012, 0.7221], ["O", 0.7546, 0.5333, 0.5451], ["O", 0.7233, 0.7429, 0.5321], ["O", 0.8391, 0.952, 0.6772], ["Be", 0.2072, 0.3934, 0.8352], ["O", 0.5991, 0.4745, 0.9446], ["Be", 0.6434, 0.5873, 0.6995], ["Be", 0.4023, 0.726, 0.6195], ["Be", 0.243, 0.775, 0.8686], ["O", 0.4921, 0.4197, 0.8116], ["O", 0.114, 0.7832, 0.5935], ["O", 0.0153, 0.1791, 0.785], ["O", 0.0826, 0.6194, 0.9087], ["Be", 0.5932, 0.891, 0.8265], ["Be", 0.5894, 0.6094, 0.9367], ["Be", 0.4052, 0.0538, 0.6965], ["Be", 0.714, 0.1766, 0.9356], ["Be", 0.4086, 0.5895, 0.9062], ["Be", 0.4674, 0.4908, 0.6137], ["O", 0.1472, 0.6396, 0.6562], ["O", 0.7022, 0.4226, 0.7712], ["O", 0.7927, 0.8047, 0.9155], ["O", 0.5869, 0.1715, 0.4985], ["Be", 0.7109, 0.5024, 0.5894], ["O", 0.5883, 0.6731, 0.8941], ["Be", 0.7223, 0.4135, 0.7257], ["Be", 0.3256, 0.2248, 0.8714], ["O", 0.5434, 0.7726, 0.8313], ["O", 0.6692, 0.9166, 0.6264], ["Be", 0.4686, 0.0666, 0.7821], ["Be", 0.5671, 0.343, 0.6111], ["Be", 0.4289, 0.4081, 0.8567], ["O", 0.3807, 0.8691, 0.9742], ["Be", 0.1303, 0.0958, 0.926], ["O", 0.7547, 0.7221, 0.8413], ["Be", 0.2352, 0.0077, 0.8676], ["O", 0.3856, 0.6705, 0.8718], ["Be", 0.3825, 0.3674, 0.7291], ["Be", 0.0502, 0.3949, 0.6918], ["Be", 0.1673, 0.692, 0.9366], ["Be", 0.4499, 0.0007, 0.8745], ["O", 0.1775, 0.6002, 0.7643], ["Be", 0.8862, 0.471, 0.9361], ["Be", 0.8978, 0.1474, 0.7748], ["O", 0.9595, 0.8669, 0.7326], ["Be", 0.7829, 0.7545, 0.5742], ["O", 0.2437, 0.7784, 0.9175], ["O", 0.7031, 0.3243, 0.5278], ["Be", 0.1756, 0.0332, 0.6826], ["O", 0.8122, 0.3639, 0.6993], ["O", 0.4733, 0.3882, 0.6461], ["O", 0.9057, 0.4395, 0.8095], ["O", 0.3115, 0.6258, 0.7007], ["O", 0.2881, 0.2475, 0.6175], ["Be", 0.7108, 0.0421, 0.6035], ["Be", 0.5093, 0.7357, 0.7172], ["O", 0.1627, 0.6589, 0.9832], ["O", 0.583, 0.0632, 0.5897], ["O", 0.7332, 0.1079, 0.6467], ["O", 0.9847, 0.6294, 0.7148], ["Be", 0.1924, 0.462, 0.7576], ["O", 0.882, 0.9729, 0.9593], ["Be", 0.898, 0.9764, 0.5508], ["O", 0.1245, 0.0616, 0.8802], ["O", 0.9171, 0.0448, 0.8534], ["O", 0.2034, 0.2034, 0.7592], ["O", 0.381, 0.0944, 0.5611], ["O", 0.1599, 0.979, 0.6381], ["O", 0.3058, 0.7983, 0.6411], ["Be", 0.1257, 0.6771, 0.8008], ["O", 0.8919, 0.931, 0.504], ["O", 0.1223, 0.3943, 0.7899], ["O", 0.4401, 0.8764, 0.8941], ["O", 0.6426, 0.8962, 0.7072], ["O", 0.6368, 0.2679, 0.9191], ["O", 0.8154, 0.0547, 0.5718], ["Be", 0.7608, 0.8255, 0.8705], ["Be", 0.9416, 0.3344, 0.54], ["Be", 0.2653, 0.1968, 0.7163], ["Be", 0.5534, 0.9841, 0.6246], ["Be", 0.3062, 0.6006, 0.7499], ["Be", 0.1039, 0.5895, 0.8603], ["Be", 0.779, 0.4229, 0.5243], ["Be", 0.7121, 0.2054, 0.8032], ["O", 0.0887, 0.069, 0.7149], ["Be", 0.4856, 0.2477, 0.8178], ["O", 0.0286, 0.1436, 0.9489], ["Be", 0.3172, 0.6123, 0.8364], ["Be", 0.9775, 0.2863, 0.635], ["O", 0.9578, 0.7715, 0.6572], ["O", 0.7593, 0.6432, 0.6945], ["Be", 0.625, 0.7981, 0.6202], ["O", 0.2895, 0.2576, 0.9169], ["Be", 0.5123, 0.4924, 0.5477], ["Be", 0.051, 0.7095, 0.6826], ["O", 0.3937, 0.3939, 0.9752], ["Be", 0.4028, 0.3484, 0.5482]]}, "structure_after_r2scan": {"lattice_angstrom": [[12.219, 0.0, 0.0], [0.0, 12.219, 0.0], [0.0, 0.0, 32.121]], "sites_fractional": [["In", 0.0092, 0.0028, 0.4686], ["In", 0.2394, 0.2256, 0.478], ["In", 0.979, 0.491, 0.4684], ["In", 0.3014, 0.7882, 0.4735], ["In", 0.4977, 0.027, 0.4775], ["In", 0.7362, 0.2239, 0.4759], ["In", 0.5108, 0.4897, 0.4675], ["In", 0.7816, 0.8022, 0.4796], ["As", 0.1293, 0.3736, 0.4309], ["As", 0.3718, 0.1319, 0.425], ["As", 0.1373, 0.8707, 0.4278], ["As", 0.3818, 0.6271, 0.4279], ["As", 0.6418, 0.3708, 0.4237], ["As", 0.8738, 0.1252, 0.4265], ["As", 0.6246, 0.8879, 0.4329], ["As", 0.8673, 0.6416, 0.4298], ["In", 0.0029, 0.2541, 0.3809], ["In", 0.2505, 0.0019, 0.3793], ["In", 0.0033, 0.7504, 0.3807], ["In", 0.2496, 0.5012, 0.3811], ["In", 0.503, 0.2549, 0.3795], ["In", 0.7481, 0.9996, 0.38], ["In", 0.508, 0.7548, 0.3813], ["In", 0.7551, 0.5079, 0.3791], ["As", 0.125, 0.125, 0.3328], ["As", 0.375, 0.375, 0.3328], ["As", 0.125, 0.625, 0.3328], ["As", 0.375, 0.875, 0.3328], ["As", 0.625, 0.125, 0.3328], ["As", 0.875, 0.375, 0.3328], ["As", 0.625, 0.625, 0.3328], ["As", 0.875, 0.875, 0.3328], ["In", 0.0, 0.0, 0.2853], ["In", 0.25, 0.25, 0.2853], ["In", 0.0, 0.5, 0.2853], ["In", 0.25, 0.75, 0.2853], ["In", 0.5, 0.0, 0.2853], ["In", 0.75, 0.25, 0.2853], ["In", 0.5, 0.5, 0.2853], ["In", 0.75, 0.75, 0.2853], ["As", 0.125, 0.375, 0.2378], ["As", 0.375, 0.125, 0.2378], ["As", 0.125, 0.875, 0.2378], ["As", 0.375, 0.625, 0.2378], ["As", 0.625, 0.375, 0.2378], ["As", 0.875, 0.125, 0.2378], ["As", 0.625, 0.875, 0.2378], ["As", 0.875, 0.625, 0.2378], ["In", 0.0, 0.25, 0.1902], ["In", 0.25, 0.0, 0.1902], ["In", 0.0, 0.75, 0.1902], ["In", 0.25, 0.5, 0.1902], ["In", 0.5, 0.25, 0.1902], ["In", 0.75, 0.0, 0.1902], ["In", 0.5, 0.75, 0.1902], ["In", 0.75, 0.5, 0.1902], ["As", 0.125, 0.125, 0.1426], ["As", 0.375, 0.375, 0.1426], ["As", 0.125, 0.625, 0.1426], ["As", 0.375, 0.875, 0.1426], ["As", 0.625, 0.125, 0.1426], ["As", 0.875, 0.375, 0.1426], ["As", 0.625, 0.625, 0.1426], ["As", 0.875, 0.875, 0.1426], ["In", 0.9932, 0.0112, 0.0937], ["In", 0.2486, 0.247, 0.0946], ["In", 0.0037, 0.4924, 0.0948], ["In", 0.2531, 0.747, 0.0957], ["In", 0.5099, 0.9921, 0.0954], ["In", 0.7515, 0.2482, 0.0946], ["In", 0.4999, 0.4975, 0.0958], ["In", 0.7527, 0.7467, 0.0946], ["As", 0.1195, 0.3628, 0.0445], ["As", 0.3734, 0.1102, 0.051], ["As", 0.1248, 0.8779, 0.0515], ["As", 0.3713, 0.6153, 0.0491], ["As", 0.6148, 0.3636, 0.0488], ["As", 0.8802, 0.1426, 0.0429], ["As", 0.6239, 0.8621, 0.0445], ["As", 0.8727, 0.6129, 0.0486], ["In", 0.9991, 0.2721, 0.9826], ["In", 0.2753, 0.9622, 0.0039], ["In", 0.0219, 0.7293, 0.0104], ["In", 0.2391, 0.4973, 0.9999], ["In", 0.47, 0.2491, 0.0025], ["In", 0.7543, 0.9974, 0.0055], ["In", 0.4953, 0.7261, 0.9973], ["In", 0.7233, 0.5059, 0.0032], ["O", 0.5363, 0.9716, 0.8158], ["Be", 0.2312, 0.7122, 0.6789], ["O", 0.2935, 0.2661, 0.5361], ["O", 0.3854, 0.4479, 0.574], ["O", 0.3866, 0.6212, 0.789], ["Be", 0.3227, 0.3219, 0.6512], ["Be", 0.5181, 0.9196, 0.7085], ["Be", 0.6651, 0.6113, 0.5312], ["Be", 0.5124, 0.2259, 0.9056], ["Be", 0.0076, 0.8332, 0.5778], ["Be", 0.0269, 0.4324, 0.8208], ["O", 0.3942, 0.1369, 0.7976], ["O", 0.2609, 0.8885, 0.5717], ["Be", 0.804, 0.3543, 0.793], ["O", 0.5509, 0.0248, 0.8947], ["Be", 0.7442, 0.6606, 0.9267], ["O", 0.7875, 0.4872, 0.6283], ["O", 0.6507, 0.0889, 0.9669], ["Be", 0.0214, 0.1491, 0.6942], ["O", 0.1357, 0.4607, 0.7091], ["Be", 0.0856, 0.5656, 0.7297], ["Be", 0.1138, 0.627, 0.6079], ["O", 0.2218, 0.7111, 0.5213], ["Be", 0.8936, 0.2659, 0.7122], ["O", 0.1055, 0.7827, 0.7876], ["Be", 0.8246, 0.0621, 0.6746], ["O", 0.7087, 0.9037, 0.8457], ["O", 0.9577, 0.1952, 0.5431], ["O", 0.7124, 0.6869, 0.6124], ["O", 0.8775, 0.373, 0.4981], ["O", 0.8931, 0.7794, 0.5785], ["O", 0.8641, 0.2247, 0.6136], ["Be", 0.6445, 0.6652, 0.8562], ["O", 0.3115, 0.2833, 0.6991], ["O", 0.7854, 0.3844, 0.9592], ["O", 0.7721, 0.8168, 0.7683], ["Be", 0.3046, 0.3641, 0.9318], ["Be", 0.235, 0.8758, 0.6198], ["Be", 0.7623, 0.6077, 0.646], ["Be", 0.8635, 0.9041, 0.7575], ["Be", 0.9039, 0.5466, 0.8018], ["Be", 0.0924, 0.0787, 0.7655], ["Be", 0.6721, 0.365, 0.9384], ["O", 0.4114, 0.438, 0.9036], ["O", 0.4555, 0.1536, 0.9446], ["O", 0.4388, 0.8146, 0.7044], ["Be", 0.2874, 0.1735, 0.5728], ["O", 0.8337, 0.6107, 0.7712], ["Be", 0.9552, 0.6453, 0.9272], ["Be", 0.2734, 0.4795, 0.5964], ["Be", 0.7375, 0.3917, 0.6612], ["Be", 0.7498, 0.2067, 0.634], ["O", 0.3055, 0.4619, 0.835], ["Be", 0.1591, 0.6066, 0.5345], ["Be", 0.1996, 0.7859, 0.5582], ["O", 0.4618, 0.9711, 0.6585], ["O", 0.1925, 0.6524, 0.8444], ["Be", 0.5358, 0.375, 0.6898], ["Be", 0.4889, 0.1215, 0.5756], ["Be", 0.8601, 0.6212, 0.7244], ["Be", 0.7871, 0.7103, 0.7927], ["O", 0.966, 0.7573, 0.9502], ["Be", 0.3882, 0.4725, 0.7959], ["O", 0.1174, 0.1136, 0.4968], ["O", 0.643, 0.4475, 0.6915], ["O", 0.5019, 0.3446, 0.7339], ["Be", 0.3224, 0.1273, 0.9301], ["O", 0.4534, 0.5974, 0.9487], ["O", 0.9784, 0.5868, 0.6039], ["O", 0.6566, 0.6484, 0.9738], ["Be", 0.9416, 0.707, 0.6148], ["O", 0.3332, 0.0576, 0.8825], ["Be", 0.9257, 0.8549, 0.6864], ["Be", 0.8723, 0.8383, 0.9406], ["O", 0.5691, 0.7473, 0.763], ["O", 0.219, 0.8733, 0.8508], ["O", 0.2454, 0.2535, 0.8359], ["Be", 0.3406, 0.9627, 0.5473], ["Be", 0.081, 0.2618, 0.7658], ["O", 0.5258, 0.6154, 0.7024], ["O", 0.9501, 0.4103, 0.5707], ["O", 0.4456, 0.2537, 0.8658], ["O", 0.9919, 0.4012, 0.94], ["Be", 0.9956, 0.5235, 0.5611], ["O", 0.8415, 0.0133, 0.7801], ["O", 0.0162, 0.5834, 0.8198], ["O", 0.85, 0.5771, 0.9314], ["Be", 0.1443, 0.8818, 0.8118], ["O", 0.1879, 0.5568, 0.5771], ["Be", 0.6669, 0.8176, 0.7448], ["O", 0.1019, 0.4345, 0.8638], ["Be", 0.1084, 0.0104, 0.597], ["O", 0.2336, 0.0572, 0.9543], ["Be", 0.8044, 0.9968, 0.8259], ["Be", 0.9261, 0.4611, 0.6176], ["Be", 0.2103, 0.5185, 0.6724], ["O", 0.3197, 0.4449, 0.7548], ["Be", 0.0726, 0.809, 0.7425], ["O", 0.2599, 0.4371, 0.6411], ["Be", 0.8728, 0.1495, 0.5761], ["O", 0.9863, 0.3863, 0.6494], ["Be", 0.0734, 0.1431, 0.5403], ["O", 0.4979, 0.7934, 0.6184], ["Be", 0.4186, 0.5954, 0.6787], ["Be", 0.6238, 0.0136, 0.8541], ["O", 0.1014, 0.9971, 0.8046], ["Be", 0.463, 0.4538, 0.9503], ["O", 0.8241, 0.1439, 0.9204], ["O", 0.7199, 0.1014, 0.8459], ["O", 0.2832, 0.0695, 0.6943], ["Be", 0.7162, 0.9142, 0.6699], ["Be", 0.9107, 0.0672, 0.9418], ["Be", 0.4498, 0.751, 0.8706], ["O", 0.4223, 0.5928, 0.6308], ["Be", 0.0361, 0.037, 0.8453], ["O", 0.5875, 0.229, 0.801], ["Be", 0.5715, 0.3526, 0.7807], ["O", 0.0141, 0.9572, 0.5702], ["O", 0.806, 0.2277, 0.7903], ["O", 0.49, 0.3719, 0.5154], ["Be", 0.551, 0.0672, 0.9393], ["Be", 0.419, 0.8467, 0.6589], ["O", 0.5797, 0.4572, 0.5915], ["O", 0.6712, 0.3013, 0.6359], ["O", 0.2094, 0.4486, 0.9384], ["Be", 0.1676, 0.1887, 0.6215], ["O", 0.5471, 0.5773, 0.5217], ["Be", 0.336, 0.8148, 0.9308], ["Be", 0.825, 0.1078, 0.8751], ["Be", 0.2765, 0.1856, 0.7977], ["O", 0.8904, 0.148, 0.6972], ["Be", 0.4922, 0.6933, 0.7952], ["O", 0.1408, 0.7712, 0.7049], ["O", 0.3828, 0.917, 0.5041], ["O", 0.0452, 0.5662, 0.5201], ["O", 0.4719, 0.0168, 0.7343], ["O", 0.507, 0.2505, 0.5748], ["O", 0.1517, 0.1225, 0.5779], ["O", 0.0648, 0.1872, 0.648], ["Be", 0.5744, 0.2698, 0.5305], ["Be", 0.0953, 0.4512, 0.915], ["O", 0.0211, 0.2858, 0.7203], ["O", 0.7467, 0.5197, 0.5455], ["O", 0.7151, 0.7288, 0.5317], ["O", 0.837, 0.9379, 0.677], ["Be", 0.2001, 0.3754, 0.8342], ["O", 0.5903, 0.4512, 0.952], ["Be", 0.641, 0.5705, 0.701], ["Be", 0.4037, 0.711, 0.6199], ["Be", 0.2174, 0.7599, 0.8708], ["O", 0.4907, 0.4156, 0.8134], ["O", 0.104, 0.7556, 0.5875], ["O", 0.0079, 0.1669, 0.7836], ["O", 0.065, 0.6007, 0.909], ["Be", 0.5988, 0.8628, 0.8219], ["Be", 0.5855, 0.5806, 0.9396], ["Be", 0.4016, 0.0384, 0.6948], ["Be", 0.7094, 0.1678, 0.9359], ["Be", 0.4017, 0.5655, 0.9061], ["Be", 0.4598, 0.4751, 0.6162], ["O", 0.1455, 0.6257, 0.6546], ["O", 0.6956, 0.4021, 0.7735], ["O", 0.7822, 0.7834, 0.914], ["O", 0.5852, 0.1589, 0.4999], ["Be", 0.7038, 0.485, 0.5897], ["O", 0.6403, 0.618, 0.8985], ["Be", 0.7168, 0.3965, 0.728], ["Be", 0.3154, 0.2124, 0.8722], ["O", 0.5451, 0.745, 0.8378], ["O", 0.669, 0.8969, 0.625], ["Be", 0.4682, 0.0409, 0.781], ["Be", 0.561, 0.3255, 0.6129], ["Be", 0.4234, 0.3937, 0.8555], ["O", 0.3766, 0.8437, 0.9754], ["Be", 0.1237, 0.0804, 0.9299], ["O", 0.7555, 0.7013, 0.8389], ["Be", 0.2246, 0.9911, 0.8706], ["O", 0.3871, 0.6439, 0.8712], ["Be", 0.3773, 0.3513, 0.73], ["Be", 0.0508, 0.3798, 0.6902], ["Be", 0.1522, 0.6655, 0.9376], ["Be", 0.4344, 0.9768, 0.8832], ["O", 0.173, 0.5851, 0.7646], ["Be", 0.8774, 0.4535, 0.939], ["Be", 0.8893, 0.134, 0.7814], ["O", 0.9589, 0.8548, 0.7325], ["Be", 0.7779, 0.735, 0.5733], ["O", 0.2303, 0.7515, 0.919], ["O", 0.7009, 0.3094, 0.5305], ["Be", 0.1717, 0.0161, 0.6836], ["O", 0.8084, 0.3512, 0.7017], ["O", 0.4667, 0.3705, 0.6482], ["O", 0.9004, 0.4222, 0.8097], ["O", 0.3077, 0.611, 0.7008], ["O", 0.2838, 0.2303, 0.6181], ["Be", 0.7034, 0.0235, 0.6025], ["Be", 0.506, 0.7263, 0.7222], ["O", 0.1479, 0.6393, 0.9847], ["O", 0.5757, 0.039, 0.5878], ["O", 0.726, 0.0885, 0.6459], ["O", 0.9828, 0.615, 0.7135], ["Be", 0.1883, 0.4469, 0.7573], ["O", 0.8693, 0.9549, 0.9588], ["Be", 0.8916, 0.9621, 0.5512], ["O", 0.1155, 0.0448, 0.8841], ["O", 0.9085, 0.0293, 0.856], ["O", 0.1991, 0.1848, 0.7598], ["O", 0.3748, 0.0776, 0.5614], ["O", 0.159, 0.9639, 0.638], ["O", 0.3056, 0.7835, 0.6422], ["Be", 0.1194, 0.6606, 0.801], ["O", 0.8901, 0.9178, 0.5046], ["O", 0.118, 0.3785, 0.7895], ["O", 0.4158, 0.8517, 0.8946], ["O", 0.6409, 0.884, 0.7063], ["O", 0.6318, 0.2582, 0.9183], ["O", 0.808, 0.0407, 0.5708], ["Be", 0.7615, 0.8041, 0.868], ["Be", 0.9355, 0.3205, 0.5386], ["Be", 0.2607, 0.1792, 0.717], ["Be", 0.5452, 0.9548, 0.6214], ["Be", 0.3018, 0.5869, 0.7499], ["Be", 0.0926, 0.5711, 0.8608], ["Be", 0.7734, 0.4101, 0.5246], ["Be", 0.6993, 0.1864, 0.8096], ["O", 0.0835, 0.0524, 0.7151], ["Be", 0.4773, 0.2107, 0.8208], ["O", 0.0208, 0.1231, 0.9528], ["Be", 0.3088, 0.5942, 0.837], ["Be", 0.9707, 0.2668, 0.6339], ["O", 0.9577, 0.76, 0.6565], ["O", 0.7559, 0.6258, 0.6936], ["Be", 0.6238, 0.7795, 0.619], ["O", 0.2808, 0.2446, 0.9176], ["Be", 0.5064, 0.4762, 0.5497], ["Be", 0.0492, 0.6961, 0.6814], ["O", 0.3824, 0.3808, 0.9772], ["Be", 0.3989, 0.3313, 0.5495]]}, "definitions": "The barrier for holes is the channel's valence edge less the insulator's, and that for electrons is the insulator's conduction edge less the channel's. By our own rule, the glass's valence edge passes over one filled level for every 20 anions, which in oxides usually puts it 0.2 to 0.7 eV under the highest, and with nitrogen can put it further. Its conduction edge passes over up to as many empty levels that are spread over fewer than ten atoms.", "run_times": ["r²SCAN and HSE06 on the channel's crystal in our DFT code (8 atoms): 52 s on 16 vCPUs (AMD EPYC).", "melt, quench and vibrations of the glass with PET-MAD, 6 runs (152 atoms): 3,662 to 5,825 s each on 4 vCPUs (AMD EPYC).", "r²SCAN relaxation of the glass in our DFT code, 6 runs (152 atoms): 61 to 230 s each on 16 vCPUs (AMD EPYC, Intel Xeon).", "levels of the glass in our DFT code, once with HSE06 and twice with dielectric-dependent PBE0, 6 runs (152 atoms): 126 to 235 s each on 16 vCPUs (AMD EPYC, Intel Xeon).", "melt and quench of the insulator on the channel with PET-MAD, 10 runs (326 atoms): 836 to 2,962 s each on 16 vCPUs (AMD EPYC, Intel Xeon).", "r²SCAN relaxation of the stack in our DFT code, 10 runs (326 atoms): 229 to 848 s each on 16 vCPUs (AMD EPYC, Intel Xeon)."]}